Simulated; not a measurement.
{"formula": "HgSnGeO5", "space_group": "C2/c", "property": "refractive index and optical absorption", "method": {"name": "r²SCAN by independent particles, moved to HSE06's gap, without excitons, local fields, phonons or spin–orbit coupling", "program": "dft", "known_error": "In our tests on 54 crystals with direct gaps over 1.2 eV, it missed the refractive index measured below the gap by 3% on average, while Abbe numbers were about a quarter too high, and absorption near the edge was often only half the measured."}, "notes": ["If p, d or f levels of Hg form a band edge, spin–orbit coupling mixes them, which can brighten a weak or forbidden transition, though not one that parity forbids, and can shrink the spread between polarisations.", "The onsets share the error of HSE06's gap. In our tests on 31 oxides and halides of Zn, Cd, Ga, In, Ge, Sn or Sb, HSE06's gap was nearly always narrower than the measured one, by 0.55 eV on average.", "The remaining notes are on the crystal's structure and ground state.", "The gap of an oxide of Zn, Cd, In or tetravalent Sn in r²SCAN is often half the real one."], "structure": {"cell": {"a": 7.115, "b": 8.881, "c": 7.522, "beta": 115.77}, "sites": [["Hg", "4e", 0, 0.3274, 0.25], ["Sn", "4a", 0, 0, 0], ["Ge", "4e", 0, 0.6762, 0.25], ["O", "4e", 0, 0.0856, 0.25], ["O", "8f", 0.0923, 0.2127, 0.6135], ["O", "8f", 0.185, 0.4538, 0.9059]], "relaxed_in": "r²SCAN", "starting_structure": "a calculated one from the Alexandria database"}, "values": {"refractive_index_at_long_wavelengths": 1.95, "electronic_permittivity": 3.82, "refractive_index_at_589_nm": 2.01, "refractive_index_at_589_nm_by_polarisation": {"at 26° from c": 1.95, "at 52° from a": 1.99, "along b": 2.08}, "birefringence_at_long_wavelengths": 0.125, "birefringence_at_589_nm": 0.134, "abbe_number": 22, "onset_of_direct_absorption_at_1_per_μm_eV": 3.16, "onset_above_band_gap_eV": 0.42, "onset_of_direct_absorption_at_10_per_μm_eV": 4.3, "direct_absorption_at_589_nm_per_μm": 0, "efficiency_of_an_ideal_solar_cell_0.5_μm_thick_by_direct_absorption_percent": 3.2}, "ground_state": {"method": "r²SCAN", "program": "dft", "energy_above_hull_meV_per_atom": 14, "magnetic_order": "none"}, "notes_on_the_results": {"notes": ["Every transition is moved up by 1.03 eV, which makes the least direct gap 2.94 eV, as in HSE06. The band gap in HSE06 is 2.73 eV, and without phonons nothing is absorbed between the two.", "The transition across r²SCAN's least direct gap, at Γ, is weak: its Kane energy 2|p|²/m is 0.64 eV, as a mean over polarisations. That is summed over the 2 transitions within about 0.03 eV of the lowest. The first transition at that point whose mean Kane energy is 1 eV or more lies 0.75 eV higher.", "Some polarisation reaches 1 per μm at 2.96 eV, and at 3.91 eV all of them do, a spread of 0.94 eV. The first polarisation lies at 44° from a and the last along b, 90° apart.", "Up to 10 eV, the mean ε₂, smoothed by 0.1 eV, has a peak of 3.1 at 7.5 eV.", "Sunlight (AM1.5G) offers 3.7 mA/cm² above the band gap of 2.73 eV, of which a film 500 nm thick on a mirror, with no reflection at its front, absorbs 1.5 by direct transitions. With only the radiative loss of a perfect absorber with that gap, a film's efficiency would be 3.2%."]}, "run_times": {"this_property": ["HSE06 single point with band energies (16 atoms, 45 k-points, bands at 6 k-points): 21 s on 16 vCPUs (Intel Xeon).", "r²SCAN single point with independent-particle optics (16 atoms, 100 k-points, 125 bands, k·p interpolation between the k-points): 68 s on 4 vCPUs (Intel Xeon).", "r²SCAN single point with independent-particle optics (16 atoms, 100 k-points, 1 k-point for the optics, 23 empty bands): 20 s on 4 vCPUs (Intel Xeon).", "Together these used 11 vCPU-minutes."]}}